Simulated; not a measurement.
{"formula": "Zr2Pd2Cu", "space_group": "P4/mbm", "property": "orbital make-up of the electronic states", "method": {"name": "r²SCAN, with Löwdin's projections of the states", "program": "our DFT code", "known_error": "In our tests on 61 crystals, our DFT code and VASP agreed within 0.05 eV on a centre and 1 point on a share nine times in ten, but another choice of orbitals often changes a share by 10 to 60% of itself, and typically moves a centre by 0.1 eV, or by 0.3 for an early metal's d and 0.7 for a metal's p."}, "notes": ["Our DFT code projects the states on free atoms' orbitals, made orthogonal by Löwdin's method, and our own script averages over energy, so counts and shares are approximate.", "A shell's centre is the mean energy of the middle 80% of its filled states, over all its element's atoms, and its marks are the means around their 10% and 90% points. Its count includes its share of the bonds, so a formally empty shell has one too.", "Energies are from the Fermi level, and states are counted down to −12 eV, or −17 for Zr 4d. A shell may have gaps between its marks, so its centre is a mean and needn't be a level. Weight in a distant band can pull a mark far out, and the centre too.", "Densities of states are of both spins, and are converged to about 5%, except beside narrow peaks and in dips. Those at the Fermi level are averaged over about 0.1 eV, so beside a steep edge they take in its tail.", "The rest of the states lies in shells that aren't named, such as most elements' outer s, or in no orbital, as between the atoms. Most metals' empty p shells aren't projected on, so their neighbours' counts and shares take in part of that weight."], "structure": {"cell": {"a": 7.262, "c": 3.427}, "sites": [["Zr", "4g", 0.1751, 0.6751, 0], ["Pd", "4h", 0.3691, 0.8691, 0.5], ["Cu", "2b", 0, 0, 0.5]], "relaxed_in": "r²SCAN", "starting_structure": "a calculated one from the Alexandria database"}, "values": {"filled_shells": {"Zr 4d": {"electrons_per_atom": 3.0, "centre_eV": -2.42, "lower_mark_eV": -5.1, "upper_mark_eV": -0.2}, "Pd 4d": {"electrons_per_atom": 9.2, "centre_eV": -4.14, "lower_mark_eV": -5.2, "upper_mark_eV": -2.6}, "Cu 3d": {"electrons_per_atom": 9.7, "centre_eV": -2.53, "lower_mark_eV": -3.4, "upper_mark_eV": -2.0}}, "states_at_the_fermi_level_per_eV_per_atom": 0.72, "mean_states_per_eV_per_atom_in_ranges_from_the_fermi_level": {"−1.5 to 0 eV": 0.61, "−0.3 to 0 eV": 0.75, "0 to 0.3 eV": 0.8, "0 to 1.5 eV": 0.72}, "shares_at_the_fermi_level_percent": {"Zr 4d": 67, "Pd 4d": 8, "Cu 3d": 4, "the rest": 20}, "states_at_the_fermi_level_per_eV_per_atom_of_its_element": {"Zr 4d": 1.21, "Pd 4d": 0.15, "Cu 3d": 0.15}}, "ground_state": {"method": "r²SCAN", "program": "our DFT code", "energy_above_hull_meV_per_atom": 143, "magnetic_order": "none"}, "notes_on_the_results": {"notes": ["Within 1.5 eV of the Fermi level the density of states, per eV and atom and averaged over about 0.1 eV, is highest (0.95) at +0.75 eV. Within 1.5 eV of the Fermi level it is lowest (0.42) at the lower end of that range."]}, "run_times": {"this_property": ["Our DFT code, r²SCAN single point with density of states (10 atoms, 250 k-points, 1,539-point k-mesh for the density of states): 39 s on 16 vCPUs (Intel Xeon)."]}}